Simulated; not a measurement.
{"formula": "SrFeF5", "space_group": "Cm", "property": "magnetocrystalline anisotropy and orbital moments", "method": {"name": "r²SCAN with spin–orbit coupling, in the projected form, by second variation", "program": "dft", "known_error": "On insulators with first-row d³ or high-spin d⁵ ions in our tests, it missed the measured anisotropy by up to 0.35 meV per magnetic atom. On eight of those in the DFT code, second variation missed by up to 0.13 meV, which was half of that crystal's measured value, and gave the wrong sign for one with a tiny anisotropy. r²SCAN has no unique form for spins that can tilt. On 60 random magnets with small cells, in the DFT code but with older PAW data and coarser k-meshes, the spin–orbit part in its multicollinear form, which we trust less, differed from the projected form's by a median of 21%, and had the other sign for 6. In the projected form, second variation came within 10% of self-consistent runs for 56 of the 58 of those that had both."}, "notes": ["The anisotropy is for 0 K, and includes the dipolar energy. We haven't tested the orbital moments against measurements.", "An element's sites are numbered as they come in the structure.", "The remaining notes are on the crystal's structure and ground state.", "In our tests on five chlorides and bromides, the gap in r²SCAN with a U was up to 1.5 eV too narrow. We have tested no fluoride, whose gap may be several eV too narrow.", "r²SCAN+U can choose the wrong magnetic order, or give one to a crystal that really has none."], "caution": "Some of these results are doubtful; see the notes after them.", "values": {"anisotropy_constant_MJ_per_m3": 0.035, "anisotropy_energy_meV_per_magnetic_atom": 0.023, "easy_axis": "[−0.57 0.19 1]", "hard_axis": "[0.06 1 0.01]", "direction_is_clear_of_the_known_error": false, "orbital_moments_μB": {"spins along [−0.57 0.19 1]": {"Fe": 0.011}, "spins along [0.56 −0.22 1]": {"Fe": 0.011}}}, "structure": {"cell": {"a": 9.572, "b": 3.983, "c": 5.457, "beta": 91.39}, "sites": [["Sr", "2a", 0, 0, 0], ["Fe", "2a", 0.3236, 0, 0.5345], ["F", "2a", 0.1569, 0, 0.3509], ["F", "2a", 0.2337, 0, 0.8425], ["F", "2a", 0.4315, 0, 0.2397], ["F", "2a", 0.4965, 0, 0.737], ["F", "2a", 0.8425, 0, 0.5499]], "relaxed_in": "r²SCAN+U (U = 2.5 eV on Fe)", "starting_structure": "a calculated one from the Open Quantum Materials Database"}, "ground_state": {"method": "r²SCAN+U", "program": "dft", "energy_above_hull_meV_per_atom": 51, "magnetic_order": "antiferromagnetic"}, "notes_on_the_results": {"notes": ["In the calculated order, spins are opposed in all of the Fe–Fe pairs at 3.98 Å and in half at 5.18 Å. The real crystal's pattern can be another.", "Spin–orbit coupling is added to the collinear state by second variation. In r²SCAN the spin moments within atomic spheres are Fe ±3.95, F1 ±0.14, F2 ±0.12, F3 ±0.09, F4 ±0.08 μB. This calculation leaves out the U, so its moments and gap differ from the ground state's. Without spin–orbit coupling, and on a rough k-mesh, the gap is about 2.6 eV.", "The easiest direction comes out as [−0.57 0.19 1]. Spins along [0.56 −0.22 1] cost 0.0226 meV per magnetic atom more, and along [0.06 1 0.01], the hardest, 0.0893. The barrier between the first two is K = 0.0349 MJ/m³. K is less than semilocal functionals usually miss by in an insulator, so which direction is easier isn't settled. The order has less symmetry than the crystal, and this is for the domain whose spins are reversed by the shortest step along [110] and kept by that along [1 −1 0].", "In meV per magnetic atom, the energy along [0.56 −0.22 1] less that along [−0.57 0.19 1] is made of +0.0254 from spin–orbit coupling in second variation and −0.0028 from the dipolar fields between the atoms (without a sample's shape). Half the change in each element's spin–orbit energy is Sr −0.0014, Fe +0.0171, F +0.0092. That splits what two elements cause together equally between them, and would add up to the first part if second order were exact.", "Orbital moments are means over a site's atoms, projected on orthogonalised (Löwdin) atomic orbitals, in second variation, and positive where parallel to the atom's spin.", "The dipolar part is summed over the spin density of the run without spin–orbit coupling. It leaves out each atom's field on itself, taking an atom to be all the points that lie nearest to it. With touching spheres as the atoms, it would be −0.0005 meV per magnetic atom, in place of −0.0028.", "In its projected form, r²SCAN sees the spin density only along the direction that is being tested, so a tilt of the spins away from that direction has no exchange field.", "The finest k-mesh has 360 points, with a smearing of 0.05 eV. The directions are compared by their free energies at that smearing. The PAW data and the cutoff, of 627 eV, are the defaults of the DFT code.", "The remaining notes are on the crystal's structure and ground state.", "The crystal's relaxation moved far from the starting structure.", "The crystal lies 51 meV per atom above another structure of this formula, a measured one (COD 1525539) in space group P2_1/c."]}, "run_times": {"this_property": ["r²SCAN single point (14 atoms, 45 k-points, spin-polarised): 37 s on 4 vCPUs (Intel Xeon).", "NumPy and SciPy, dipolar sum over the spin density: 12 s on 4 vCPUs (Intel Xeon).", "r²SCAN single point with force-theorem magnetic anisotropy, continued from the converged state (14 atoms, 45 k-points, 360-point k-mesh for the non-self-consistent bands, spin-polarised): 4.4 min on 4 vCPUs (Intel Xeon).", "Together these used 21 vCPU-minutes."]}}